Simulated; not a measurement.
{"formula": "Mg4NiCu2", "space_group": "R-3m", "property": "optical response and colour of a metal", "method": {"name": "r²SCAN", "program": "dft", "known_error": "In our tests on 21 metals, its reflectance near 633 nm missed the measured one by 4 percentage points in the median, but by 19 to 28 in copper, TiN and AuAl₂, and in an earlier test by 38 in VN."}, "notes": ["The spectrum is that of independent particles, without local fields or spin–orbit coupling. The free electrons' damping isn't calculated, but taken as 0.1 eV. The transitions between bands are smeared by 0.1 eV, and their lifetimes, which would smooth peaks and dips, are left out.", "A reflectance is a flat surface's at normal incidence, and the colour is that of its mirror reflection in daylight. They and ε are means over polarisations. The film is free-standing and has that mean ε, and the sunlight is AM1.5G. The sphere is far smaller than the wavelength, and a value for a range is a mean over photon energy.", "r²SCAN puts the filled d bands of Cu too high, so any transitions from them begin too low, in a true metal by some tenths of an eV.", "The lowest plasmon is taken as the first energy at which ε₁ rises through zero with an ε₂ under 2, or under 5 if that zero is sharp. The strongest peak of energy loss can lie far higher. Over 8 eV ε₁ often grazes zero, so the plasmon can be many eV wide, and another zero could have counted. Its energy hasn't been tested against measurement."], "structure": {"cell": {"a": 4.356, "c": 21.176}, "sites": [["Mg", "6c", 0, 0, 0.1266], ["Mg", "6c", 0, 0, 0.3779], ["Ni", "3a", 0, 0, 0], ["Cu", "6c", 0, 0, 0.2567]], "relaxed_in": "r²SCAN", "starting_structure": "a calculated one from the Alexandria database"}, "values": {"unscreened_plasma_energy_of_free_electrons_eV": 5.69, "least_unscreened_plasma_energy_over_polarisations_eV": 4.99, "polarisation_of_plasmon_and_onset": "across c", "lowest_plasmon_eV": 11.99, "interband_onset_eV": null, "reflectance_percent": {"450 nm": 66, "550 nm": 66, "633 nm": 67, "650 nm": 68}, "permittivity_at_633_nm": {"ε1": -12, "ε2": 17}, "interband_ε2": {"0.5 eV": 55, "0.75 eV": 37, "1 eV": 40, "1.25 eV": 34, "1.5 eV": 26, "2 eV": 16, "3 eV": 8.6, "5 eV": 3.2}, "plasmonic_quality_−ε1/ε2_at_633_nm": 0.71, "colour_CIELAB": {"L*": 85, "a*": 1, "b*": 0, "C*": 1}, "sunlight_absorbed_by_an_opaque_piece_percent": 29, "daylight_through_a_10_nm_film_percent": 25, "width_of_hyperbolic_range_eV": 0.0, "absorption_of_a_small_sphere_in_water_um2_per_um3": {"400 to 700 nm": 17, "700 to 1350 nm": 3.7}, "mean_interband_ε2_from_800_to_2500_nm": 38}, "ground_state": {"method": "r²SCAN", "program": "dft", "energy_above_hull_meV_per_atom": 83, "magnetic_order": "none"}, "notes_on_the_results": {"notes": ["The free electrons' plasma energy is 5.69 eV (6.0 across c and 5.0 along c). The plasmon is given for light polarised across c, where the crystal conducts best. With the transitions between bands, the lowest plasmon lies at 11.99 eV, where that polarisation's ε₁ rises through zero and ε₂, with the free electrons' part, is 0.72.", "For light polarised across c, the ε₂ of the transitions between bands is already over 1 at 0.3 eV, the lowest energy that is looked at, so no onset is given. A clear window, in which it stays under 1 just above the plasmon, is looked for only where the plasmon lies under 5 eV.", "The absorption of a small sphere of it in water has no strong, clear peak between 0.5 and 5 eV, but rises to 162 μm² per μm³ by 5 eV. The sphere's plasmon needs ε₁ near −3.5 and a small ε₂."]}, "run_times": {"this_property": ["r²SCAN single point with independent-particle optics (7 atoms, 500 k-points, 91 bands, k·p interpolation between the k-points): 57 s on 4 vCPUs (AMD EPYC)."]}}